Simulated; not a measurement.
{"material": "amorphous La₀.₈Nb₀.₂O₁.₇ on monolayer WS₂", "family": "amorphous insulators on monolayer channels", "design": {"channel": "WS2", "host": "La", "guest": "Nb", "share": 0.2, "nitrogen": 0}, "what": "one cell of amorphous La₀.₈Nb₀.₂O₁.₇", "formula": "La27Nb7O58", "method": "Quenched from the melt with the learned potential PET-MAD, which also gave the vibrations, and relaxed with its cell in r²SCAN (our DFT code). The gap with vibrations is from one snapshot, so its difference from the gap at rest is noisy. A gap is at Γ. It passes over one filled level for every 20 anions, and up to as many empty ones that are spread over fewer than ten atoms. The optical permittivity is from r²SCAN in VASP.", "check_against_measurements": {"summary": "This method failed its check, against 20 barriers for holes by photoemission on MoS₂ and WS₂ of one or more layers. A change of insulator was 1.31 eV off (root mean square), where 0.5 was allowed and predicting no change gives 1.28. The values were 1.0 eV off, and the worst, one each of TiO₂ and ZnO, 2.5 eV. Three changes of channel on silica were 0.95 eV off, against 0.57. Six conduction edges by internal photoemission were from 0.4 eV too low to 1.4 eV too high. These figures are from before hydrogen was tethered to the anions in the melt. The channel's gap, which the barrier for electrons subtracts, is unchecked, as are the density, the permittivity and the bonds.", "properties": {}}, "caveats": ["By our own rule, a cell is partly crystallised if its cations' strongest Bragg peak is over half a perfect crystal's. Glassy ones have 0.15 to 0.4 of it, and some lie between.", "The hybrid's gaps of these glasses can miss those of real films by about 2 eV either way. Silica's is 9.9 eV against a measured 8.9 (Afanas'ev and Stesmans, 2000)."], "quench_ps": 13.8, "partly_crystallised": false, "density_g_cm3": 5.811, "optical_permittivity_zz": 4.181, "gap_ev": {"r2scan": 3.93, "hse06": 4.934, "dielectric_dependent_pbe0": 5.597, "dielectric_dependent_pbe0_with_vibrations": 5.333}, "cations": {"La": {"anions_around": 6.852, "median_bond_angstrom": 2.492}, "Nb": {"anions_around": 5.143, "median_bond_angstrom": 1.923}}, "largest_force_left_ev_angstrom": 0.043, "structure_from_learned_potential": {"lattice_angstrom": [[11.504, 0.0, 0.0], [0.0, 11.504, 0.0], [0.0, 0.0, 11.504]], "sites_fractional": [["La", 0.8036, 0.986, 0.2346], ["La", 0.7679, 0.2821, 0.1379], ["O", 0.0868, 0.3105, 0.759], ["O", 0.5576, 0.0578, 0.5831], ["La", 0.5902, 0.7925, 0.3771], ["O", 0.0911, 0.9446, 0.8067], ["Nb", 0.4307, 0.958, 0.5479], ["O", 0.5611, 0.1082, 0.8689], ["La", 0.7543, 0.4706, 0.6509], ["Nb", 0.9856, 0.2702, 0.6207], ["O", 0.7225, 0.6422, 0.4841], ["O", 0.3602, 0.325, 0.8569], ["La", 0.4536, 0.1934, 0.724], ["O", 0.8427, 0.6112, 0.7825], ["O", 0.0951, 0.8822, 0.0258], ["O", 0.1909, 0.756, 0.6617], ["O", 0.9468, 0.8496, 0.6072], ["La", 0.649, 0.9505, 0.9408], ["O", 0.5125, 0.5642, 0.3642], ["O", 0.6707, 0.8292, 0.757], ["Nb", 0.1712, 0.6011, 0.6321], ["O", 0.3108, 0.7028, 0.2375], ["O", 0.1107, 0.3066, 0.5187], ["O", 0.6027, 0.8988, 0.1676], ["O", 0.4251, 0.3074, 0.5428], ["O", 0.3193, 0.5555, 0.6948], ["O", 0.9943, 0.0603, 0.1723], ["O", 0.2533, 0.1462, 0.7497], ["O", 0.9624, 0.1123, 0.6033], ["O", 0.8526, 0.554, 0.3119], ["La", 0.9611, 0.4272, 0.8994], ["La", 0.7855, 0.9586, 0.6313], ["Nb", 0.7166, 0.6946, 0.8393], ["La", 0.7372, 0.2208, 0.8614], ["La", 0.142, 0.9274, 0.2121], ["La", 0.125, 0.9603, 0.6197], ["O", 0.9154, 0.8078, 0.2428], ["O", 0.4683, 0.7951, 0.5498], ["O", 0.2274, 0.3663, 0.2712], ["Nb", 0.2074, 0.6682, 0.3544], ["O", 0.9493, 0.3372, 0.211], ["La", 0.0305, 0.7499, 0.8526], ["La", 0.4469, 0.4097, 0.2171], ["O", 0.8675, 0.3233, 0.7359], ["O", 0.9367, 0.2372, 0.9742], ["O", 0.0732, 0.5592, 0.7497], ["O", 0.7563, 0.4089, 0.9596], ["O", 0.2786, 0.5768, 0.4716], ["O", 0.1008, 0.5991, 0.2559], ["La", 0.4501, 0.0565, 0.2023], ["La", 0.1111, 0.2399, 0.1421], ["O", 0.0061, 0.6067, 0.0028], ["O", 0.5506, 0.319, 0.0741], ["O", 0.0594, 0.5968, 0.5023], ["O", 0.8869, 0.3544, 0.5174], ["O", 0.1851, 0.1397, 0.9728], ["O", 0.1549, 0.3838, 0.9821], ["O", 0.649, 0.6492, 0.9823], ["O", 0.4606, 0.2272, 0.3171], ["La", 0.9122, 0.7395, 0.4361], ["O", 0.1405, 0.8085, 0.4002], ["O", 0.8273, 0.7936, 0.9384], ["La", 0.846, 0.6682, 0.1217], ["La", 0.5475, 0.4487, 0.925], ["Nb", 0.2117, 0.2603, 0.8604], ["O", 0.2907, 0.0357, 0.5105], ["O", 0.809, 0.0373, 0.8124], ["O", 0.7623, 0.0816, 0.0516], ["O", 0.6638, 0.6562, 0.2341], ["O", 0.7571, 0.8914, 0.43], ["La", 0.9644, 0.0389, 0.9594], ["O", 0.3687, 0.9357, 0.705], ["La", 0.4787, 0.7419, 0.0985], ["O", 0.5982, 0.5977, 0.7533], ["La", 0.2775, 0.2265, 0.4174], ["O", 0.658, 0.3899, 0.2789], ["O", 0.2427, 0.7204, 0.9091], ["O", 0.6446, 0.4276, 0.4945], ["O", 0.2449, 0.1039, 0.2513], ["La", 0.4108, 0.7397, 0.757], ["La", 0.6176, 0.2327, 0.4383], ["Nb", 0.6881, 0.5346, 0.3532], ["La", 0.2695, 0.9399, 0.9233], ["O", 0.472, 0.8324, 0.9223], ["La", 0.4595, 0.5008, 0.5534], ["O", 0.7206, 0.1515, 0.299], ["O", 0.4134, 0.5435, 0.0595], ["O", 0.3379, 0.9189, 0.1136], ["O", 0.6094, 0.3389, 0.742], ["La", 0.2054, 0.5799, 0.0523], ["O", 0.4707, 0.9581, 0.3796], ["La", 0.019, 0.4312, 0.366]]}, "structure_after_r2scan": {"lattice_angstrom": [[11.046, -0.319, -0.016], [-0.319, 11.716, 0.182], [-0.016, 0.182, 11.778]], "sites_fractional": [["La", 0.7934, 0.9853, 0.2345], ["La", 0.7561, 0.2791, 0.1341], ["O", 0.0939, 0.3101, 0.7564], ["O", 0.5755, 0.0656, 0.5863], ["La", 0.5755, 0.7801, 0.3806], ["O", 0.0866, 0.9381, 0.8103], ["Nb", 0.4434, 0.9615, 0.5494], ["O", 0.5467, 0.105, 0.8678], ["La", 0.7613, 0.477, 0.6524], ["Nb", 0.9915, 0.2777, 0.6141], ["O", 0.7266, 0.6401, 0.4833], ["O", 0.3655, 0.3217, 0.8482], ["La", 0.4477, 0.1877, 0.7164], ["O", 0.84, 0.6221, 0.7844], ["O", 0.092, 0.878, 0.024], ["O", 0.1855, 0.7519, 0.6657], ["O", 0.9486, 0.8576, 0.5986], ["La", 0.6435, 0.9514, 0.9328], ["O", 0.509, 0.5465, 0.3744], ["O", 0.6624, 0.8278, 0.7574], ["Nb", 0.1646, 0.6011, 0.6282], ["O", 0.3636, 0.7374, 0.2834], ["O", 0.124, 0.3289, 0.5208], ["O", 0.6058, 0.8882, 0.1722], ["O", 0.424, 0.2985, 0.5405], ["O", 0.3131, 0.556, 0.6969], ["O", 0.9888, 0.0557, 0.163], ["O", 0.2455, 0.1372, 0.761], ["O", 0.9729, 0.1212, 0.5949], ["O", 0.8602, 0.5631, 0.3093], ["La", 0.9624, 0.422, 0.8959], ["La", 0.7861, 0.958, 0.6259], ["Nb", 0.7113, 0.6974, 0.8408], ["La", 0.7354, 0.2183, 0.8533], ["La", 0.1374, 0.9246, 0.2048], ["La", 0.1342, 0.9645, 0.6307], ["O", 0.9161, 0.8146, 0.2386], ["O", 0.4752, 0.802, 0.558], ["O", 0.2211, 0.3608, 0.2698], ["Nb", 0.2278, 0.6838, 0.3637], ["O", 0.9469, 0.3304, 0.2151], ["La", 0.0318, 0.7432, 0.853], ["La", 0.4443, 0.4107, 0.2225], ["O", 0.8695, 0.3271, 0.7274], ["O", 0.9368, 0.233, 0.9673], ["O", 0.0543, 0.5488, 0.7363], ["O", 0.7515, 0.3982, 0.9542], ["O", 0.2868, 0.5892, 0.4822], ["O", 0.141, 0.6082, 0.2504], ["La", 0.4595, 0.0608, 0.2112], ["La", 0.1058, 0.2344, 0.1408], ["O", 0.9957, 0.5961, 0.0052], ["O", 0.5402, 0.3177, 0.0822], ["O", 0.0603, 0.6023, 0.4915], ["O", 0.8882, 0.3517, 0.5104], ["O", 0.1823, 0.1361, 0.9763], ["O", 0.16, 0.3773, 0.9789], ["O", 0.6463, 0.6451, 0.9842], ["O", 0.4543, 0.2295, 0.3204], ["La", 0.9154, 0.7488, 0.4325], ["O", 0.147, 0.8149, 0.3948], ["O", 0.8278, 0.8003, 0.9355], ["La", 0.8418, 0.6755, 0.1214], ["La", 0.5425, 0.4431, 0.9267], ["Nb", 0.2097, 0.2567, 0.8622], ["O", 0.3032, 0.045, 0.5181], ["O", 0.8046, 0.0409, 0.805], ["O", 0.7497, 0.0803, 0.0477], ["O", 0.6574, 0.6506, 0.238], ["O", 0.755, 0.8913, 0.4268], ["La", 0.9614, 0.031, 0.9555], ["O", 0.3679, 0.9357, 0.7031], ["La", 0.4776, 0.7416, 0.099], ["O", 0.5896, 0.5964, 0.7597], ["La", 0.2689, 0.2189, 0.4141], ["O", 0.6669, 0.3906, 0.2818], ["O", 0.2374, 0.7117, 0.9132], ["O", 0.6524, 0.4259, 0.4974], ["O", 0.2393, 0.1014, 0.2527], ["La", 0.4074, 0.7403, 0.7557], ["La", 0.6217, 0.2371, 0.4349], ["Nb", 0.6909, 0.5333, 0.3582], ["La", 0.2762, 0.9472, 0.9238], ["O", 0.466, 0.83, 0.9224], ["La", 0.4563, 0.4869, 0.5649], ["O", 0.6864, 0.1414, 0.2828], ["O", 0.4099, 0.5417, 0.0679], ["O", 0.3419, 0.9284, 0.1091], ["O", 0.6068, 0.3444, 0.7399], ["La", 0.2008, 0.5677, 0.0497], ["O", 0.4783, 0.9608, 0.3883], ["La", 0.0269, 0.438, 0.3578]]}, "run_times": ["r²SCAN and HSE06 on the channel in our DFT code, 2 runs (3 to 12 atoms): 22 to 28 s each on 16 vCPUs (AMD EPYC, Intel Xeon).", "melt, quench and vibrations of the glass with PET-MAD, 6 runs (92 atoms): 1,123 to 1,785 s each on 4 vCPUs (AMD EPYC, Intel Xeon).", "r²SCAN relaxation of the glass in our DFT code, 6 runs (92 atoms): 192 to 1,268 s each on 16 vCPUs (AMD EPYC, Intel Xeon).", "levels of the glass in our DFT code, once with HSE06 and twice with dielectric-dependent PBE0, 6 runs (92 atoms): 231 to 415 s each on 16 vCPUs (AMD EPYC, Intel Xeon).", "melt and quench of the film with PET-MAD, 16 runs (120 atoms): 794 to 2,094 s each on 4 vCPUs (AMD EPYC, Intel Xeon).", "relaxation of the sheet on the film with PET-MAD and D3, 16 runs (156 atoms): 284 to 570 s each on 4 vCPUs (AMD EPYC, Intel Xeon).", "r²SCAN+rVV10 relaxation of the stack in our DFT code, 16 runs (156 atoms): 83 to 172 s each on 16 vCPUs (AMD EPYC, Intel Xeon)."]}